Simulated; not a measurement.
{"formula": "Ce3Pd5Si", "space_group": "Imma", "property": "a calculation that gave no result", "of": {"calculation": "Bader's analysis"}, "method": {"name": "Bader's analysis, for the crystal as relaxed in r²SCAN", "program": "dft"}, "notes": ["The remaining notes are on the crystal's structure and ground state.", "r²SCAN leaves the 4f electron of trivalent Ce at the Fermi level, which can make an insulator a metal. A partly filled 4f shell has several states in r²SCAN, and a calculation can end in one that is up to 0.1 eV per atom above the lowest.", "r²SCAN can give a metal moments that are too large, or that the real one lacks, and can choose the wrong order."], "caution": "The crystal's structure or ground state is in some doubt; see the notes after the results.", "structure": {"cell": {"a": 7.351, "b": 13.103, "c": 7.594}, "sites": [["Ce", "4e", 0, 0.25, 0.6281], ["Ce", "8h", 0, 0.0495, 0.272], ["Pd", "4c", 0.25, 0.25, 0.25], ["Pd", "16j", 0.1993, 0.1059, 0.9379], ["Si", "4e", 0, 0.25, 0.0339]], "relaxed_in": "r²SCAN", "starting_structure": "a measured one from the Crystallography Open Database"}, "ground_state": {"method": "r²SCAN", "program": "dft", "energy_above_hull_meV_per_atom": 0, "magnetic_order": "ferromagnetic", "kind_of_order_is_decided_in_this_method": false}, "notes_on_the_results": {"notes": ["The DFT code has no result, since this run didn't finish.", "The remaining notes are on the crystal's structure and ground state.", "The magnetic order is undecided, since an order that lay near or below parallel spins in rougher runs has no final run on this structure."]}, "run_times": {"this_calculation": ["r²SCAN single point with Bader charges, with its SCF unconverged, 2 runs (36 atoms, 128 k-points, spin-polarised): 71 min to 2.5 h each on 16 vCPUs (AMD EPYC).", "r²SCAN single point with Bader charges, out of memory (36 atoms, 128 k-points, spin-polarised): 3 s on 32 vCPUs (Intel Xeon).", "Together these used 59 vCPU-hours."]}}